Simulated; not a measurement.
{"formula": "AlVO4", "space_group": "P2/c", "property": "band gap under pressure", "method": {"name": "r²SCAN, from cells of slightly less and more volume with the shape and atoms relaxed, at 0 K", "program": "dft", "known_error": "In our tests of r²SCAN on nine mostly stiff crystals without moments, the gap's dE/d ln V was on average 1.0 eV from the measured one and its dE/dP 7 meV per GPa, though a soft crystal's error per GPa can be many times that."}, "notes": ["The remaining notes are on the crystal's structure and ground state.", "The gap in r²SCAN is typically 20 to 30% too narrow, by our tests."], "caution": "Some of these results are doubtful; see the notes after them.", "values": {"gap_slope_with_pressure_meV_per_GPa": 4.9, "gap_slope_with_log_volume_eV": -1.17, "least_direct_gap_slope_with_log_volume_eV": -1.55, "hydrostatic_bulk_modulus_GPa": 237}, "structure": {"cell": {"a": 4.346, "b": 5.354, "c": 4.693, "beta": 90.03}, "sites": [["Al", "2e", 0, 0.1626, 0.25], ["V", "2f", 0.5, 0.6771, 0.25], ["O", "4g", 0.2325, 0.1203, 0.5881], ["O", "4g", 0.2721, 0.3807, 0.0736]], "relaxed_in": "r²SCAN", "starting_structure": "a guess, made by putting other elements into a known structure and scaling its cell"}, "ground_state": {"method": "r²SCAN", "program": "dft", "energy_above_hull_meV_per_atom": 63, "band_gap_eV": 1.79, "magnetic_order": "none"}, "notes_on_the_results": {"notes": ["With 2% less and more volume (steps of 0.02 in ln V), and the shape and atoms relaxed, the pressure changes by +4.95 and −4.52 GPa, which is a bulk modulus of 237 GPa. Each 1% of volume changes a by 0.36%, b by 0.38% and c by 0.26%, and the angles too.", "The r²SCAN gap changes by +24 meV when squeezed and by −23 meV when stretched, so dE/d ln V is −1.17 eV and dE/dP is 4.9 meV per GPa.", "The least direct gap changes by +32 meV when squeezed and by −30 meV when stretched, so its dE/d ln V is −1.55 eV and its dE/dP is 6.6 meV per GPa.", "Its elastic constants didn't settle whether the structure is mechanically stable, and these results are for it with its symmetry kept.", "The remaining notes are on the crystal's structure and ground state.", "The crystal lies 63 meV per atom above another structure of this formula, one from the Materials Project in space group P-1."]}, "run_times": {"this_property": ["r²SCAN relaxation in a fixed cell, 7 runs (12 atoms, 360 k-points): from 4 s (1 step) to 17 s (5 steps) on 16 vCPUs, summing to 77 s.", "r²SCAN single point with band energies, 3 runs (12 atoms, 90 k-points, bands at 74 k-points): 11 s each on 4 vCPUs (Intel Xeon), summing to 33 s.", "Together these used 23 vCPU-minutes."]}}